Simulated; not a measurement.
{"reaction": "TeMeEt → TeMe + Et", "what": "Loss of Et from ethyl(methyl)tellurium as a radical, in the gas", "ligands": {"Me": "methyl", "Et": "ethyl"}, "about": "Each species is calculated as one uncharged molecule in vacuum, in its lowest form found, whatever its form in a real solid, liquid or vapour. Molecules are chosen to fill series, and some have never been made.", "series": ["Loss of Et from MMeEt as a radical, in the gas", "Loss of X from TeMeX as a radical, in the gas", "Loss of Et from TeEtZ as a radical, in the gas"], "method": {"program": "Our DFT code, in Gaussian basis sets, with all electrons and scalar relativity (X2C).", "structures": "Shapes, conformers and spins were searched with the learned potential OrbMol-v2. The lowest few of each spin were then relaxed in PBE0-D3(BJ), which also gave the harmonic vibrations. That used x2c-TZVPPall on C and H, and the energies' basis on other atoms.", "energies": "Single points on those structures, each with a search for lower electronic states, in x2c-TZVPPall (quadruple zeta from K on) with added diffuse functions, and with no counterpoise correction. Open shells are unrestricted, and so is a singlet where that lowers it. Each species has the spin that is lowest in ωB97M-V, which is the main method. ωB97M(2) is a double hybrid.", "CCSD(T)": "On restricted Hartree–Fock orbitals, in x2c-TZVPPall, plus MP2's change on going to x2c-QZVPPall with added diffuse functions. Hf to Hg instead have cc-pwCVTZ-PP and cc-pwCVQZ-PP, with core potentials. The valence is correlated, with any shells just under it, and the rest is frozen. It isn't extrapolated to a complete basis.", "ωB97M-V in PySCF": "A repeat in a second code, PySCF, on the same structures, in def2-TZVPPD, which has core potentials beyond Kr and otherwise no relativity.", "thermal_terms": "An ideal gas at 1 bar, of rigid rotors with PBE0-D3(BJ)'s unscaled harmonic vibrations. The entropy of modes under about 100 cm⁻¹ is damped by Grimme's formula. Only one conformer counts, so entropies and free energies of floppy molecules are rough. All the methods share these terms, and the spin–orbit shift.", "charges_and_bond_orders": "Intrinsic charges and spin populations come from our DFT code's own form of intrinsic atomic orbitals, and bond orders are Wiberg–Mayer indices in similar orbitals.", "spin_orbit_coupling": "Its shift is that of self-consistent two-component PBE0, in a triple-zeta basis with spin–orbit core potentials on heavy atoms. A light degenerate radical has its first-order lowering instead, and a free F, Cl or Br atom has its hydride's shift plus that lowering (an atom's from our DFT code's built-in PBE atom)."}, "check_against_measurements": "On 36 measured main-group bond enthalpies (nearly all to H, halogens or alkyls, and none of them to Ga or In), ωB97M-V is off by a mean of 10 kJ/mol (3.1%), and passes the marks that were set beforehand. Its changes between like molecules are 18% off, and 40 of the 40 clear ones have the right sign. The other methods' mean errors are PBE0-D3(BJ) 4.7% on 39, r²SCAN-D4 5.4% on 39, ωB97M(2) 3.3%, CCSD(T) 3.3% on 38. Cases that the two ωB97M functionals were probably fitted to don't count for those.", "check_of_the_search": "Of 139 random reactions that were searched again, with 2.5 times the effort and other random starts, 0 of 263 species and 2 of 32 saddles came out over 4 kJ/mol lower. The largest fall in a barrier was 41 kJ/mol (13%). The reaction enthalpies moved by a mean of 0.1 kJ/mol (0.04%). That leaves out 1 whose repeat hadn't ended.", "doubts": ["TeMe has a degenerate ground state, whose spin–orbit lowering (about 22 kJ/mol to first order) is treated only roughly, and may be missed in part or wholly. Every method shares that error."], "products_less_reactants": {"enthalpy_at_298_K_kJ_per_mol": {"ωB97M-V": 206.8, "PBE0-D3(BJ)": 206.4, "r²SCAN-D4": 189.8, "ωB97M(2)": 218.1, "CCSD(T)": 215.0, "ωB97M-V in PySCF": 206.2}, "agreement": "The 6 values agree on its sign. They span 28 kJ/mol, or 14% of ωB97M-V's.", "its_parts_kJ_per_mol": {"ωB97M-V electronic energy": 246.9, "spin–orbit shift": -23.5, "PBE0-D3(BJ) zero-point energy": -20.7, "heating to 298 K": 4.1}, "PBE0-D3(BJ)_entropy_at_298_K_J_per_mol_K": 166, "ωB97M-V_Gibbs_energy_at_1_bar_kJ_per_mol": {"298 K": 157, "500 K": 123, "700 K": 88}, "D3(BJ)_dispersion's_part_of_PBE0's_value_kJ_per_mol": 10.5}, "the_broken_bond_in_PBE0-D3(BJ)": {"ligand": "Et", "distances_Å": {"Te–C": 2.149}, "bond_order": 0.97, "relaxed_force_constant_N_per_m": 208, "ligand's_intrinsic_charge_e": -0.12, "ligand's_Bader_charge_e": -0.19, "electronic_energy_to_part_the_unrelaxed_fragments_kJ_per_mol": 273, "their_relaxation_afterwards_kJ_per_mol": {"the rest": 0, "the ligand": -27}}, "ceilings_on_the_rate": {"method": "A rough ceiling, as no path was searched: the equilibrium constant, times the rate at which the two products would rejoin if every collision of hard spheres 5 Å across did so, and at most kT/h. A barrier to rejoining, a change of spin or the need to line up makes the real rate lower, perhaps by powers of ten. It's the forward rate alone, in the high-pressure limit, so a small molecule at a reactor's pressure can be far slower, and a surface far faster. The rates aren't checked against measurements, and an error of 10 kJ/mol changes one 8-fold at 300 °C. The methods share their entropies, whose error can be tenfold too, and isn't in the spread.", "200 °C": {"log10_of_the_rate_per_s": {"ωB97M-V": -4.2, "PBE0-D3(BJ)": -4.1, "r²SCAN-D4": -2.3, "ωB97M(2)": -5.4, "CCSD(T)": -5.1}, "spread_across_methods_in_powers_of_ten": 3.1, "in_ωB97M-V": {"set_by": "the products' parting", "ΔH_kJ_per_mol": 207, "log10_of_the_prefactor_of_exp(−ΔH/RT)_per_s": 18.7}}, "300 °C": {"log10_of_the_rate_per_s": {"ωB97M-V": -0.2, "PBE0-D3(BJ)": -0.1, "r²SCAN-D4": 1.4, "ωB97M(2)": -1.2, "CCSD(T)": -0.9}, "spread_across_methods_in_powers_of_ten": 2.6, "in_ωB97M-V": {"set_by": "the products' parting", "ΔH_kJ_per_mol": 206, "log10_of_the_prefactor_of_exp(−ΔH/RT)_per_s": 18.6}}, "400 °C": {"log10_of_the_rate_per_s": {"ωB97M-V": 2.6, "PBE0-D3(BJ)": 2.6, "r²SCAN-D4": 3.9, "ωB97M(2)": 1.7, "CCSD(T)": 2.0}, "spread_across_methods_in_powers_of_ten": 2.2, "in_ωB97M-V": {"set_by": "the products' parting", "ΔH_kJ_per_mol": 206, "log10_of_the_prefactor_of_exp(−ΔH/RT)_per_s": 18.6}}}, "species": [{"species": "TeMeEt", "name": "ethyl(methyl)tellurium", "formula": "C3H8Te", "spin": "singlet", "starts_relaxed": {"by the learned potential": 24, "by DFT, until clearly higher": 2}, "in_PBE0-D3(BJ)": {"bonds_to_the_centre": [{"ligand": "Me", "count": 1, "distances_Å": {"Te–C": 2.137}, "bond_order": 1.0, "relaxed_force_constant_N_per_m": 222, "ligand's_intrinsic_charge_e": -0.15}, {"ligand": "Et", "count": 1, "distances_Å": {"Te–C": 2.149}, "bond_order": 0.97, "relaxed_force_constant_N_per_m": 208, "ligand's_intrinsic_charge_e": -0.12}], "angles_degrees": {"C–Te–C": [95]}, "centre's_charge_e": {"intrinsic": 0.27, "Bader": 0.41}, "dipole_moment_D": 1.48, "highest_filled_level_eV": -5.66, "orbital_gap_eV": 5.13, "zero_point_energy_kJ_per_mol": 267.6, "entropy_at_298_K_J_per_mol_K": 352, "strongest_harmonic_infrared_bands_[cm⁻¹,km/mol]": [[840, 18], [1229, 31], [3038, 36], [3075, 20], [3107, 22]], "atoms_Å": "Te 0.000 0.000 0.000; C 2.131 -0.132 -0.075; H 2.528 -0.418 0.896; H 2.380 -0.897 -0.808; H 2.544 0.823 -0.395; C 0.534 1.417 2.698; C -0.029 1.694 1.321; H -0.019 0.623 3.199; H 1.581 1.112 2.649; H 0.484 2.315 3.322; H 0.509 2.494 0.812; H -1.080 1.983 1.366"}}, {"species": "TeMe", "name": "methyltellurium", "formula": "CH3Te", "spin": "doublet", "⟨S²⟩_in_ωB97M-V": 0.753, "starts_relaxed": {"by the learned potential": 16, "by DFT, until clearly higher": 3}, "in_PBE0-D3(BJ)": {"bonds_to_the_centre": [{"ligand": "Me", "count": 1, "distances_Å": {"Te–C": 2.135}, "bond_order": 1.03, "relaxed_force_constant_N_per_m": 219, "ligand's_intrinsic_charge_e": -0.12}], "centre's_charge_e": {"intrinsic": 0.12, "Bader": 0.19}, "centre's_intrinsic_spin_population": 1.0, "dipole_moment_D": 1.29, "highest_filled_level_eV": -5.91, "orbital_gap_eV": 2.19, "zero_point_energy_kJ_per_mol": 91.1, "entropy_at_298_K_J_per_mol_K": 263, "strongest_harmonic_infrared_bands_[cm⁻¹,km/mol]": [[441, 16], [544, 4], [1250, 7], [1456, 10], [3070, 5]], "atoms_Å": "Te 0.000 0.000 0.000; C -0.967 1.304 1.387; H -1.546 2.053 0.854; H -0.231 1.764 2.041; H -1.639 0.683 1.980"}}, {"species": "Et", "name": "ethyl radical", "formula": "C2H5", "smiles": "[CH2]C", "spin": "doublet", "⟨S²⟩_in_ωB97M-V": 0.753}], "run_times": ["search over shapes, conformers and spins, with the learned potential OrbMol-v2, 3 runs (5 to 12 atoms): 14 to 58 s each on 4 vCPUs (AMD EPYC, Intel Xeon).", "PBE0-D3(BJ) relaxations and vibrations, in our DFT code, 3 runs (5 to 12 atoms): 20 to 160 s each on 4 vCPUs (AMD EPYC).", "single points in four functionals, with PBE0's charges and bond orders, in our DFT code, 3 runs (5 to 12 atoms): 19 to 114 s each on 4 vCPUs (AMD EPYC).", "PBE0 single points without and with spin–orbit coupling, in our DFT code, 3 runs (5 to 12 atoms): 6 to 15 s each on 4 vCPUs (AMD EPYC).", "CCSD(T) in a triple-zeta basis, and MP2 in a quadruple-zeta one, in our DFT code (12 atoms): 40 s on 16 vCPUs (AMD EPYC).", "CCSD(T) in a triple-zeta basis, and MP2 in a quadruple-zeta one, in our DFT code (5 atoms): 40 s on 8 vCPUs (AMD EPYC).", "CCSD(T) in a triple-zeta basis, and MP2 in a quadruple-zeta one, in our DFT code (7 atoms): 9 s on 4 vCPUs (AMD EPYC).", "PBE0-D3(BJ) single points of the two unrelaxed fragments, in our DFT code (5 atoms): 10 s on 4 vCPUs (AMD EPYC)."]}